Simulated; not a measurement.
{"material": "amorphous SiO₂/largely crystalline HfO₂ with an oxide layer of 75% V and 25% Be", "family": "dipole layers between amorphous silica and largely crystalline hafnia", "design": {"dopant": "Be", "codopant": "V", "share": 75}, "added_cations_1e14_per_cm2": {"Be": 1.81, "V": 5.44}, "method": "Learned potentials made this structure. NEP89 quenched the two films, and PET-MAD relaxed them, and then, with every mass set to 25 u, melted the middle of the stack at 5000 K, held it at 3200 K for 4.5 ps, cooled it to 1400 K in 9 ps and then to 100 K, and relaxed it. r²SCAN at 500 eV (PAW, Γ point, dipole correction) then relaxed it for up to 12 steps, towards 0.12 eV/Å. Atoms tagged 0 stayed where the potentials put them, and those tagged 2 moved as one body. The undoped stacks' and crystalline oxides' values were calculated beforehand in the DFT code, with the same PAW files. A threshold shift is the vacuum step of a blank, which is the same stack with a layer of HfO₂, less this stack's.", "check_against_measurements": "This method missed its check: for six elements, differences between mean shifts were 0.32 V off, where 0.25 was allowed and predicting no change gives 0.44. That supports a large change's direction, and not its size. The other quantities are unchecked. No measured shift was compared for Be. No measured shift was compared for V.", "limits": "There is no silicon channel, gate metal or fixed charge, and the layer was put at the interface by hand. The potentials have no explicit long-range electrostatics. PET-MAD's energies favour large dipoles more than r²SCAN's do, so it probably exaggerates differences between layers. The slab's free faces can set its gap. The melt's height is fixed by an assumed volume for each oxide, which the added thickness mostly repeats.", "note": "This is one small glass. Its step scatters from glass to glass by 0.6 to 1.2 V, depending on the layer, so only the mean of many is a prediction. A state's shares are as the DFT code divides it among the atoms, and another division would give other shares.", "zero_of_the_shifts": "The blank only adds HfO₂ to HfO₂, which should shift nothing, yet its vacuum step lies 0.26 ± 0.05 V from that of the stack with no layer, for an unknown cause. So the zero of these shifts is unsure by about that much, and those from the blank were mostly more negative than the measured ones.", "threshold_shift_of_all_cells_V": {"mean": 0.0, "standard_error": 0.072, "cells": 127, "mean_from_the_stack_with_no_layer": 0.265}, "r2SCAN": {"vacuum_step_hafnia_less_silica_eV": -0.725, "slab_gap_eV": 1.469, "highest_filled_state_shares": {"Si": 0.0, "O": 0.95, "Hf": 0.05, "V": 0.0, "Be": 0.0}, "lowest_empty_state_shares": {"Si": 0.01, "O": 0.25, "Hf": 0.01, "V": 0.73, "Be": 0.01}, "threshold_shift_V": -0.755, "largest_force_left_eV_per_angstrom": 0.051, "dopants": {"Be": {"effective_coordination_number": 3.43, "oxygen_bond_angstrom": 1.586, "share_of_its_oxygens_on_Si": 0.0, "share_of_its_oxygens_on_Hf": 0.29}, "V": {"effective_coordination_number": 3.94, "oxygen_bond_angstrom": 1.726, "share_of_its_oxygens_on_Si": 0.17, "share_of_its_oxygens_on_Hf": 0.39}}, "Si_O_Si_bridges": 46, "oxygens_on_one_Si": 4, "O_O_bonds": 0}, "structure_from_the_learned_potentials": {"cell_angstrom": [10.5, 10.5, 30.0], "elements": "Si O Si O O O O O O Si O O Si O O O Si O O O Si O O O Si O O O O O Si O Si Si Si Si Si Si O O O O O Si Si O O O Si O O Si O Si Si O O Si O Si O O O O Si O O O O O Si O O Hf O O O O O O O O Hf Hf O Hf O O Hf O O O O O O O O O Hf Hf Hf Hf Hf Hf Hf O Hf O O O O O Hf Hf Hf Hf O O O Hf O O O Hf O O O Hf O O O O O Hf Hf O O O O Hf O Hf O O O O O V O O O O V O V O O O O O Be V Be V O O O V O", "tags": "0010100110000100011111110000010100001110001101101101011001100100011011102112212211121121212121122212121112211112112122112222112222121221121212211111111111111111111111111", "positions_angstrom": [[4.132, 8.754, 6.172], [2.688, 8.373, 5.471], [10.366, 9.227, 12.629], [7.721, 10.191, 6.534], [8.928, 8.48, 12.55], [3.812, 10.216, 6.78], [1.936, 1.716, 6.291], [3.97, 3.032, 10.41], [7.066, 1.226, 16.963], [5.612, 3.394, 6.884], [0.353, 2.418, 8.381], [10.269, 0.332, 6.887], [8.254, 7.881, 8.708], [9.07, 2.614, 10.607], [8.756, 3.938, 8.143], [3.432, 5.638, 8.591], [9.342, 2.672, 8.974], [0.56, 2.452, 13.343], [2.381, 6.601, 12.31], [6.471, 2.166, 10.508], [3.625, 7.553, 11.81], [5.993, 4.706, 10.811], [7.637, 0.289, 11.788], [1.277, 6.257, 10.014], [0.407, 1.832, 6.842], [3.043, 1.366, 8.56], [9.001, 9.326, 8.691], [4.945, 4.82, 6.461], [0.233, 7.231, 5.792], [0.812, 8.426, 11.589], [9.237, 6.753, 6.231], [3.39, 7.814, 10.211], [8.638, 3.799, 6.516], [2.546, 6.866, 9.216], [3.883, 5.871, 7.036], [1.753, 7.31, 6.318], [0.981, 6.799, 11.501], [6.862, 0.742, 13.192], [3.88, 0.433, 10.855], [9.83, 2.774, 6.015], [2.514, 5.866, 6.14], [5.71, 3.415, 8.489], [10.498, 0.271, 12.181], [1.209, 1.349, 12.336], [7.04, 8.724, 6.314], [7.417, 2.303, 12.958], [0.406, 9.176, 14.189], [8.46, 1.379, 8.496], [5.512, 3.366, 10.063], [1.677, 1.869, 10.875], [4.424, 7.41, 7.06], [8.653, 7.072, 11.755], [5.634, 8.903, 5.51], [6.051, 5.592, 12.148], [7.794, 1.901, 11.374], [9.16, 6.843, 7.854], [8.917, 5.226, 5.803], [3.121, 1.68, 10.132], [8.164, 7.366, 10.228], [3.354, 1.25, 6.992], [6.888, 8.104, 7.836], [10.036, 6.201, 11.898], [7.098, 3.296, 6.219], [4.581, 2.198, 6.48], [8.854, 0.055, 7.646], [2.461, 5.378, 16.935], [3.723, 8.949, 12.603], [1.863, 7.658, 7.938], [7.518, 6.18, 12.424], [5.024, 6.814, 11.985], [3.882, 0.04, 12.426], [8.114, 7.74, 5.568], [9.181, 1.541, 24.475], [6.8, 1.58, 19.178], [8.08, 8.578, 20.856], [6.372, 1.539, 24.525], [9.182, 5.044, 24.473], [5.68, 10.316, 18.963], [1.442, 3.29, 22.714], [3.937, 8.54, 24.476], [5.323, 8.474, 20.634], [0.152, 5.126, 20.441], [1.7, 8.811, 19.021], [10.476, 10.288, 24.102], [8.112, 5.02, 20.88], [4.247, 3.368, 20.346], [3.932, 1.546, 24.471], [5.474, 5.092, 20.8], [7.809, 1.541, 23.002], [5.337, 1.607, 20.65], [3.973, 6.789, 22.516], [5.583, 6.826, 18.754], [9.188, 8.542, 24.476], [5.712, 3.301, 18.866], [1.294, 8.839, 16.828], [3.929, 5.044, 24.477], [6.371, 5.039, 24.526], [3.967, 3.297, 22.516], [6.806, 5.027, 19.279], [5.226, 6.79, 24.102], [6.776, 8.554, 19.202], [2.56, 5.042, 23.0], [9.519, 3.315, 20.361], [9.413, 6.726, 20.406], [4.146, 6.726, 20.396], [6.692, 3.291, 22.713], [10.479, 6.79, 24.098], [3.967, 5.115, 18.863], [2.915, 10.416, 18.891], [8.07, 1.484, 20.788], [0.071, 1.532, 20.758], [9.218, 3.289, 22.519], [1.696, 4.841, 18.984], [1.555, 1.534, 19.369], [7.809, 5.041, 23.002], [4.269, 10.319, 20.43], [9.221, 10.289, 22.518], [1.122, 5.041, 24.523], [0.047, 5.76, 17.934], [9.444, 10.277, 20.324], [1.122, 1.539, 24.529], [6.378, 8.542, 24.528], [6.695, 10.29, 22.71], [5.221, 3.291, 24.1], [5.628, 4.795, 13.503], [7.342, 0.03, 14.572], [6.697, 6.792, 22.715], [5.229, 10.289, 24.1], [1.445, 10.291, 22.714], [3.972, 10.287, 22.519], [9.329, 9.968, 16.317], [9.222, 6.792, 22.516], [0.373, 10.443, 18.816], [2.564, 8.542, 23.002], [2.558, 1.541, 23.003], [2.834, 1.515, 20.931], [2.766, 5.012, 20.883], [1.448, 6.792, 22.708], [8.138, 3.365, 18.923], [10.472, 3.289, 24.102], [0.079, 8.364, 20.172], [7.813, 8.541, 23.003], [1.128, 8.539, 24.525], [2.795, 8.628, 20.824], [0.42, 3.175, 18.84], [8.033, 6.779, 18.97], [2.575, 6.975, 18.911], [0.463, 9.829, 15.815], [3.349, 5.943, 14.614], [5.248, 0.545, 13.144], [2.839, 3.055, 18.888], [2.121, 3.609, 15.201], [4.991, 5.822, 14.798], [8.143, 10.199, 18.801], [7.576, 10.32, 16.314], [5.682, 7.368, 14.801], [2.546, 0.738, 13.068], [10.075, 3.401, 15.905], [1.108, 0.975, 15.782], [6.621, 8.949, 16.824], [2.059, 5.332, 15.369], [0.832, 2.625, 15.086], [5.461, 8.115, 16.149], [3.925, 6.145, 17.462], [5.161, 5.246, 16.426], [0.566, 5.833, 15.177], [8.482, 5.776, 16.128], [9.974, 5.263, 16.368], [4.127, 7.756, 16.829]]}, "structure_after_r2SCAN": {"cell_angstrom": [10.5, 10.5, 30.0], "elements": "Si O Si O O O O O O Si O O Si O O O Si O O O Si O O O Si O O O O O Si O Si Si Si Si Si Si O O O O O Si Si O O O Si O O Si O Si Si O O Si O Si O O O O Si O O O O O Si O O Hf O O O O O O O O Hf Hf O Hf O O Hf O O O O O O O O O Hf Hf Hf Hf Hf Hf Hf O Hf O O O O O Hf Hf Hf Hf O O O Hf O O O Hf O O O Hf O O O O O Hf Hf O O O O Hf O Hf O O O O O V O O O O V O V O O O O O Be V Be V O O O V O", "tags": "0010100110000100011111110000010100001110001101101101011001100100011011102112212211121121212121122212121112211112112122112222112222121221121212211111111111111111111111111", "positions_angstrom": [[4.132, 8.754, 6.172], [2.688, 8.373, 5.471], [10.33, 9.278, 12.643], [7.721, 10.191, 6.534], [8.92, 8.5, 12.503], [3.812, 10.216, 6.78], [1.936, 1.716, 6.291], [4.013, 2.989, 10.427], [6.784, 1.645, 16.961], [5.612, 3.394, 6.884], [0.353, 2.418, 8.381], [10.269, 0.332, 6.887], [8.254, 7.881, 8.708], [9.061, 2.619, 10.607], [8.756, 3.938, 8.143], [3.432, 5.638, 8.591], [9.342, 2.672, 8.974], [0.637, 2.52, 13.222], [2.426, 6.569, 12.296], [6.502, 2.059, 10.438], [3.68, 7.505, 11.804], [6.059, 4.569, 10.928], [7.681, 0.341, 11.945], [1.269, 6.317, 10.034], [0.407, 1.832, 6.842], [3.043, 1.366, 8.56], [9.001, 9.326, 8.691], [4.945, 4.82, 6.461], [0.233, 7.231, 5.792], [0.865, 8.444, 11.719], [9.237, 6.753, 6.231], [3.43, 7.787, 10.206], [8.638, 3.799, 6.516], [2.546, 6.866, 9.216], [3.883, 5.871, 7.036], [1.753, 7.31, 6.318], [1.006, 6.823, 11.546], [6.832, 0.871, 13.287], [3.903, 0.392, 10.838], [9.83, 2.774, 6.015], [2.514, 5.866, 6.14], [5.71, 3.415, 8.489], [10.492, 0.298, 12.114], [1.231, 1.333, 12.282], [7.04, 8.724, 6.314], [7.329, 2.432, 12.917], [0.246, 9.364, 14.232], [8.46, 1.379, 8.496], [5.556, 3.301, 10.072], [1.705, 1.847, 10.83], [4.424, 7.41, 7.06], [8.669, 7.076, 11.745], [5.634, 8.903, 5.51], [6.104, 5.53, 12.222], [7.788, 1.911, 11.394], [9.16, 6.843, 7.854], [8.917, 5.226, 5.803], [3.157, 1.649, 10.128], [8.166, 7.357, 10.219], [3.354, 1.25, 6.992], [6.888, 8.104, 7.836], [10.054, 6.22, 11.893], [7.098, 3.296, 6.219], [4.581, 2.198, 6.48], [8.854, 0.055, 7.646], [2.375, 5.685, 16.782], [3.818, 8.908, 12.586], [1.863, 7.658, 7.938], [7.558, 6.166, 12.414], [5.053, 6.719, 11.969], [3.906, 0.006, 12.413], [8.114, 7.74, 5.568], [8.837, 1.952, 24.424], [6.442, 2.028, 19.132], [7.734, 9.027, 20.773], [6.028, 1.95, 24.474], [8.838, 5.455, 24.421], [5.394, 10.734, 18.941], [1.098, 3.701, 22.662], [3.593, 8.951, 24.425], [4.984, 8.88, 20.579], [-0.201, 5.629, 20.183], [1.378, 9.203, 19.014], [10.132, 10.699, 24.05], [7.783, 5.436, 20.827], [3.892, 3.79, 20.304], [3.588, 1.957, 24.42], [5.148, 5.516, 20.76], [7.465, 1.952, 22.951], [4.998, 2.029, 20.606], [3.629, 7.2, 22.465], [5.233, 7.255, 18.709], [8.844, 8.953, 24.424], [5.368, 3.713, 18.833], [1.083, 9.138, 16.858], [3.585, 5.455, 24.425], [6.027, 5.45, 24.475], [3.623, 3.708, 22.465], [6.454, 5.437, 19.222], [4.882, 7.202, 24.05], [6.426, 8.946, 19.136], [2.216, 5.453, 22.949], [9.207, 3.766, 20.285], [9.03, 7.168, 20.385], [3.796, 7.127, 20.35], [6.348, 3.702, 22.661], [10.135, 7.202, 24.046], [3.668, 5.516, 18.831], [2.603, 10.803, 18.868], [7.73, 1.832, 20.693], [-0.274, 1.952, 20.695], [8.874, 3.7, 22.467], [1.406, 5.226, 18.81], [1.231, 1.94, 19.322], [7.465, 5.452, 22.95], [3.955, 10.732, 20.392], [8.877, 10.7, 22.466], [0.778, 5.452, 24.472], [-0.074, 5.985, 17.501], [9.114, 10.698, 20.254], [0.778, 1.951, 24.478], [6.034, 8.953, 24.476], [6.351, 10.701, 22.658], [4.877, 3.702, 24.048], [5.761, 4.871, 13.671], [7.252, 0.323, 14.751], [6.353, 7.203, 22.664], [4.885, 10.7, 24.049], [1.101, 10.702, 22.662], [3.628, 10.698, 22.468], [9.232, 10.403, 16.326], [8.878, 7.203, 22.464], [0.066, 10.838, 18.79], [2.22, 8.953, 22.951], [2.214, 1.952, 22.951], [2.499, 1.937, 20.88], [2.402, 5.434, 20.807], [1.104, 7.204, 22.656], [7.804, 3.78, 18.887], [10.128, 3.7, 24.051], [-0.264, 8.764, 20.124], [7.469, 8.952, 22.952], [0.784, 8.95, 24.474], [2.457, 8.991, 20.777], [0.103, 3.575, 18.785], [7.712, 7.169, 18.889], [2.326, 7.406, 18.737], [0.311, 10.136, 15.801], [3.507, 6.086, 14.564], [5.232, 0.583, 13.151], [2.527, 3.441, 18.807], [2.157, 3.795, 15.091], [5.127, 6.004, 14.891], [7.882, 10.542, 18.586], [7.43, 10.698, 16.551], [5.77, 7.572, 14.807], [2.536, 0.673, 13.025], [10.035, 3.685, 15.589], [1.053, 1.244, 15.744], [6.398, 9.302, 16.848], [2.148, 5.513, 15.191], [0.841, 2.842, 14.944], [5.378, 8.427, 16.039], [3.715, 6.569, 17.41], [5.138, 5.588, 16.578], [0.722, 6.055, 14.788], [8.587, 6.252, 15.499], [9.986, 5.593, 15.885], [3.991, 8.083, 16.621]]}, "run_times": ["melt and quench of 2 cells with the learned potential PET-MAD, 64 runs (169 atoms): 3,076 to 5,686 s each on 4 vCPUs (AMD EPYC, Intel Xeon).", "r²SCAN relaxation, 127 runs (169 atoms): 107 to 1,197 s each on 16 vCPUs (AMD EPYC, Intel Xeon).", "HSE06 single point, 4 runs (169 atoms): 589 to 665 s each on 16 vCPUs (AMD EPYC)."]}